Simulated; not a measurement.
{"formula": "C20H26MnN4O12S2", "space_group": "P-1", "property": "orbital make-up of the electronic states", "method": {"name": "r²SCAN+rVV10, with Löwdin's projections of the states", "program": "our DFT code", "known_error": "In our tests on 61 crystals, our DFT code and VASP agreed within 0.05 eV on a centre and 1 point on a share nine times in ten, but another choice of orbitals often changes a share by 10 to 60% of itself, and typically moves a centre by 0.1 eV, or by 0.3 for an early metal's d and 0.7 for a metal's p."}, "notes": ["Our DFT code projects the states on free atoms' orbitals, made orthogonal by Löwdin's method, and our own script averages over energy, so counts and shares are approximate.", "A shell's centre is the mean energy of the middle 80% of its filled states, over all its element's atoms, and its marks are the means around their 10% and 90% points. Its count includes its share of the bonds, so a formally empty shell has one too.", "Energies are from the valence-band top, and states are counted down to −12 eV. A shell may have gaps between its marks, so its centre is a mean and needn't be a level. Weight in a distant band can pull a mark far out, and the centre too.", "The shares of the highest filled and the lowest empty state are means over any states that are degenerate with them. Those within 0.3 eV can differ, since a flatter band nearby can outweigh that state.", "The rest of the states lies in shells that aren't named, such as most elements' outer s, or in no orbital, as between the atoms. Most metals' empty p shells aren't projected on, so their neighbours' counts and shares take in part of that weight.", "The remaining notes are on the crystal's structure and ground state.", "Without a U, the gap in r²SCAN+rVV10 of a compound with moments on an open d shell can be several times too narrow.", "r²SCAN+rVV10 can choose the wrong magnetic order, or give one to a crystal that really has none."], "caution": "Some of these results are doubtful; see the notes after them.", "values": {"filled_shells": {"N 2p": {"electrons_per_atom": 3.2, "centre_eV": -6.21, "lower_mark_eV": -10.6, "upper_mark_eV": -2.9}, "H 1s": {"electrons_per_atom": 0.5, "centre_eV": -7.56, "lower_mark_eV": -10.5, "upper_mark_eV": -4.7}, "Mn 3d": {"electrons_per_atom": 5.2, "centre_eV": -1.67, "lower_mark_eV": -4.6, "upper_mark_eV": -0.1}, "C 2p": {"electrons_per_atom": 2.6, "centre_eV": -6.12, "lower_mark_eV": -9.8, "upper_mark_eV": -2.7}, "O 2p": {"electrons_per_atom": 5.0, "centre_eV": -4.67, "lower_mark_eV": -8.7, "upper_mark_eV": -2.1}, "S 3p": {"electrons_per_atom": 1.2, "centre_eV": -7.59, "lower_mark_eV": -8.7, "upper_mark_eV": -5.4}}, "shares_within_0.3_eV_of_the_valence_band_top_percent": {"Mn 3d": 66, "O 2p": 17, "N 2p": 8, "C 2p": 2, "H 1s": 1, "the rest": 6}, "shares_within_0.3_eV_of_the_conduction_band_bottom_percent": {"C 2p": 72, "N 2p": 25, "O 2p": 1, "the rest": 3}, "shares_of_the_highest_filled_state_percent": {"Mn 3d": 62, "N 2p": 16, "O 2p": 10, "C 2p": 3, "H 1s": 1, "the rest": 8}, "shares_of_the_lowest_empty_state_percent": {"C 2p": 72, "N 2p": 25, "the rest": 3}, "other_spins_edge_below_the_valence_band_top_eV": 1.96, "other_spins_edge_above_the_conduction_band_bottom_eV": 0.0, "top_and_bottom_have_opposite_spins": true}, "structure": {"cell": {"a": 6.768, "b": 9.286, "c": 9.921, "alpha": 74.83, "beta": 89.73, "gamma": 76.76}, "sites": [["N", "2i", 0.0319, 0.8006, 0.199], ["N", "2i", 0.4138, 0.3769, 0.8531], ["H", "2i", 0.0147, 0.0572, 0.6683], ["H", "2i", 0.0389, 0.2547, 0.4584], ["H", "2i", 0.072, 0.4206, 0.2907], ["H", "2i", 0.0835, 0.6355, 0.0897], ["H", "2i", 0.1004, 0.8387, 0.819], ["H", "2i", 0.2383, 0.0178, 0.4441], ["H", "2i", 0.3086, 0.8829, 0.8403], ["H", "2i", 0.3475, 0.603, 0.8606], ["H", "2i", 0.3709, 0.963, 0.5859], ["H", "2i", 0.3776, 0.3427, 0.9595], ["H", "2i", 0.4031, 0.7015, 0.6099], ["H", "2i", 0.4538, 0.7714, 0.4133], ["H", "2i", 0.4789, 0.1533, 0.8376], ["Mn", "1a", 0, 0, 0], ["C", "2i", 0.0004, 0.8265, 0.3251], ["C", "2i", 0.0081, 0.562, 0.4374], ["C", "2i", 0.0131, 0.287, 0.5554], ["C", "2i", 0.0474, 0.5343, 0.3065], ["C", "2i", 0.0562, 0.6553, 0.1919], ["C", "2i", 0.3922, 0.5271, 0.7939], ["C", "2i", 0.4258, 0.579, 0.6547], ["C", "2i", 0.4668, 0.272, 0.7811], ["C", "2i", 0.4821, 0.4735, 0.5751], ["C", "2i", 0.5019, 0.3173, 0.641], ["O", "2i", 0.1295, 0.1538, 0.2739], ["O", "2i", 0.194, 0.8479, 0.8901], ["O", "2i", 0.2439, 0.0869, 0.0601], ["O", "2i", 0.2798, 0.9337, 0.5283], ["O", "2i", 0.3024, 0.3166, 0.109], ["O", "2i", 0.4892, 0.0644, 0.2443], ["S", "2i", 0.2912, 0.1556, 0.1725]], "relaxed_in": "r²SCAN+rVV10", "starting_structure": "a measured one from the Crystallography Open Database"}, "ground_state": {"method": "r²SCAN+rVV10", "program": "our DFT code", "energy_above_hull_meV_per_atom": 169, "magnetic_order": "ferromagnetic", "kind_of_order_is_decided_in_this_method": false}, "notes_on_the_results": {"notes": ["What a shell has below the lowest energy that is counted, as in the 2s bands of N, O and F, is left out, so its count can be short. That limit may run through a band here, so the marks and centres of N 2p and H 1s may depend on it.", "The remaining notes are on the crystal's structure and ground state.", "The magnetic order is undecided, since the lowest states are too close to rank with confidence."]}, "run_times": {"this_property": ["Our DFT code, r²SCAN+rVV10 single point with density of states (65 atoms, 60 k-points, 378-point k-mesh for the density of states, spin-polarised): 5.3 min on 16 vCPUs (AMD EPYC)."]}}